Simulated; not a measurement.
{"property": "energy of a planar fault", "host": "SiC", "host_structure": "4H", "fault": "single Shockley stacking fault (3,1) on (0 0 0 1)", "condition": "−2% of biaxial strain", "series": ["The single Shockley stacking fault (3,1) on (0 0 0 1) in 4H-SiC, by biaxial strain"], "definition": "The energy is the excess over the perfect crystal, for each unit of the fault's area. The fault's numbers are Zhdanov's, counted towards the Si face. The strain lies in the fault's plane, and the crystal is free along the normal.", "method": "r²SCAN, with plane waves and PAW, in a periodic cell of 40 atoms with no vacuum, and one fault in its 51 Å. The stacking defines the structure, so none was searched for. The atoms and the cell relaxed along the normal, keeping the threefold symmetry. The plane waves faded out smoothly about a cutoff of 390 eV, with Gaussian smearing of 0.01 eV, and energies are taken to zero width. It was relaxed on 9×9×1 k-points, and its energy is on 15×15×1. The DFT code's search for lower electronic states ran on each final structure, and included magnetic ones. HSE06, PBEsol and LDA repeated it as single points on r²SCAN's structures, at 390, 390 and 390 eV. The structures were scaled by 1.000 for PBEsol and 0.994 for LDA, which brings the pure host to that functional's own volume. HSE06 took the coarser mesh, and its energies add r²SCAN's change from that to the finer one. TASK gave band edges alone. There is no spin–orbit coupling, and no vibration or temperature. Neighbours are listed out to 2.30 Å, or to 1.22 times the nearest one's distance if that is more.", "known_errors": "Against measured intrinsic, I2 and single Shockley faults in 20 semiconductors, the median error was 10% (6 mJ/m²) in r²SCAN, 11% in HSE06, 18% in PBEsol and 29% in LDA. r²SCAN missed by a factor of 1.7 to 4.6 in ZnO, where it was low, and in GaN, InN, BeO, ZnS and ZnSe, where it was high. Other stackings' energies weren't checked. Cells half as long again moved 14 faults' energies by 1.2 mJ/m² (0.5%) on average, and at most by 9 (2.5%). The effect of strain or of carriers hasn't been checked against measurements.", "fault_energy_mJ_per_m2": {"r2SCAN": 16.0, "HSE06": 15.6, "PBEsol": 18.7, "LDA": 19.1}, "agreement": "The methods agree on the sign. They span 3.5, or 20% of their mean size.", "band_edges": {"about": "These are one-electron levels of the repeated cell, with no exciton. Each shift is from the perfect crystal's edge, aligned by the atoms' potentials midway between faults, and a narrowing over the gap means that the bands overlap. r²SCAN looked for the edges at the crystal's valleys and along lines of the plane's zone, and the other functionals took its best k-points, which are in the cell's first two reciprocal vectors. A share is a level's within 8 Å of a fault's middle, where 30% of the atoms lie. A level that the fault binds weakly or repels depends on the faults' spacing, and on the field that their steps of potential leave between them. A shift away from the gap comes from the repetition, and a lone fault has none. Against 12 measured falls of an exciton's energy at stacking faults, HSE06's narrowing had a median error of 23% (0.03 eV). It was within 15% for six of seven faults in 4H-SiC and 78% too large for the (4,1) fault, and 31 to 52% too small in GaN, ZnO and GaAs. Other boundaries' levels weren't checked. Cells half as long again moved five narrowings by 0.02 eV (14%) on average, and more than doubled 3C-SiC's, which is polar.", "HSE06": {"perfect_gap_eV": 2.986, "narrowing_eV": 0.154, "last_filled_level": {"shift_eV": -0.003, "share_near_a_fault": 0.2, "k_in_the_plane": [0.0, 0.0]}, "first_empty_level": {"shift_eV": -0.157, "share_near_a_fault": 0.9, "k_in_the_plane": [0.5, 0.0]}}, "r2SCAN": {"perfect_gap_eV": 2.449, "narrowing_eV": 0.142, "last_filled_level": {"shift_eV": -0.003, "share_near_a_fault": 0.2, "k_in_the_plane": [0.0, 0.0]}, "first_empty_level": {"shift_eV": -0.144, "share_near_a_fault": 0.89, "k_in_the_plane": [0.5, 0.0]}}, "TASK": {"perfect_gap_eV": 2.781, "narrowing_eV": 0.157, "last_filled_level": {"shift_eV": -0.003, "share_near_a_fault": 0.19, "k_in_the_plane": [0.0, 0.0]}, "first_empty_level": {"shift_eV": -0.161, "share_near_a_fault": 0.9, "k_in_the_plane": [0.5, 0.0]}}, "agreement_on_the_narrowing": "The methods agree on the sign. They span 0.015, or 10% of their mean size."}, "rise_in_an_electron's_potential_energy_across_the_fault_towards_the_cation_face_eV": {"r2SCAN": 0.002, "HSE06": 0.001, "PBEsol": 0.002, "LDA": 0.003}, "at_the_fault_r2SCAN": {"energy_for_each_cell_of_the_plane_meV": 7.9, "area_of_that_cell_ang2": 7.88, "on_the_coarser_mesh_mJ_per_m2": 16.0, "expansion_along_the_normal_ang": 0.001, "layers_by_cubic_or_hexagonal_stacking": "hchchchchcchhchchchc", "nearest_inequivalent_atoms": [{"element": "C", "height_ang": -4.11, "stacking": "hexagonal", "neighbours_ang": "3 Si at 1.855, 1 Si at 1.889", "bader_charge_e": -2.92}, {"element": "Si", "height_ang": -3.47, "stacking": "cubic", "neighbours_ang": "3 C at 1.855, 1 C at 1.884", "bader_charge_e": 2.93}, {"element": "C", "height_ang": -1.59, "stacking": "cubic", "neighbours_ang": "3 Si at 1.855, 1 Si at 1.884", "bader_charge_e": -2.93}, {"element": "Si", "height_ang": -0.95, "stacking": "cubic", "neighbours_ang": "3 C at 1.855, 1 C at 1.884", "bader_charge_e": 2.93}, {"element": "C", "height_ang": 0.94, "stacking": "cubic", "neighbours_ang": "3 Si at 1.857, 1 Si at 1.884", "bader_charge_e": -2.93}, {"element": "Si", "height_ang": 1.58, "stacking": "hexagonal", "neighbours_ang": "3 C at 1.857, 1 C at 1.889", "bader_charge_e": 2.92}, {"element": "C", "height_ang": 3.47, "stacking": "hexagonal", "neighbours_ang": "3 Si at 1.857, 1 Si at 1.889", "bader_charge_e": -2.93}, {"element": "Si", "height_ang": 4.11, "stacking": "hexagonal", "neighbours_ang": "3 C at 1.857, 1 C at 1.889", "bader_charge_e": 2.93}]}, "perfect_crystal_r2SCAN": {"space_group": "P6_3mc (186)", "unstrained_cell_to_which_the_indices_refer": {"a_ang": 3.078, "b_ang": 3.078, "c_ang": 10.076, "alpha": 90.0, "beta": 90.0, "gamma": 120.0}, "bulk_modulus_at_fixed_shape_and_sites_GPa": 227, "unstrained_gap_eV": 2.61, "stress_xx_yy_zz_GPa_tension_positive": [-13.6, -13.6, 0.0], "atoms": [{"element": "C", "neighbours_ang": "3 Si at 1.855, 1 Si at 1.889", "bader_charge_e": -2.92}, {"element": "Si", "neighbours_ang": "3 C at 1.855, 1 C at 1.884", "bader_charge_e": 2.93}, {"element": "C", "neighbours_ang": "3 Si at 1.857, 1 Si at 1.884", "bader_charge_e": -2.93}, {"element": "Si", "neighbours_ang": "3 C at 1.857, 1 C at 1.889", "bader_charge_e": 2.92}]}, "structure_r2SCAN": {"space_group": "R3m (160)", "cell_ang": [[3.016, 0.0, 0.0], [1.508, 2.612, 0.0], [-1.508, -0.871, 50.572]], "atoms_ang": ["Si 0.000 0.000 0.000", "C 0.000 0.000 1.889", "Si 1.508 0.871 2.528", "C 1.508 0.871 4.412", "Si 3.016 1.741 5.057", "C 3.016 1.741 6.946", "Si 1.508 0.871 7.585", "C 1.508 0.871 9.469", "Si 0.000 0.000 10.114", "C 0.000 0.000 12.003", "Si 1.508 0.871 12.643", "C 1.508 0.871 14.526", "Si 3.016 1.741 15.171", "C 3.016 1.741 17.060", "Si 1.508 0.871 17.700", "C 1.508 0.871 19.583", "Si 0.000 0.000 20.228", "C 0.000 0.000 22.117", "Si 1.508 0.871 22.757", "C 1.508 0.871 24.641", "Si 3.016 1.741 25.282", "C 3.016 1.741 27.166", "Si 0.000 0.000 27.811", "C 0.000 0.000 29.699", "Si 3.016 1.741 30.343", "C 3.016 1.741 32.232", "Si 0.000 0.000 32.872", "C 0.000 0.000 34.755", "Si 1.508 0.871 35.400", "C 1.508 0.871 37.290", "Si 0.000 0.000 37.929", "C 0.000 0.000 39.812", "Si 3.016 1.741 40.458", "C 3.016 1.741 42.347", "Si 0.000 0.000 42.986", "C 0.000 0.000 44.870", "Si 1.508 0.871 45.515", "C 1.508 0.871 47.404", "Si 0.000 0.000 48.043", "C 0.000 0.000 49.927"]}, "run_times": ["r²SCAN relaxation of the perfect crystal, in the DFT code (8 atoms): 12 s on 8 vCPUs (AMD EPYC).", "r²SCAN relaxation of a fault, with single points of it and of the perfect crystal, in the DFT code (40 atoms): 103 s on 16 vCPUs (AMD EPYC).", "HSE06 single points on r²SCAN's structures, in the DFT code (40 atoms): 22 s on one H200.", "PBEsol search for the perfect crystal's volume, in the DFT code (8 atoms): 4 s on 8 vCPUs (AMD EPYC).", "PBEsol single points on r²SCAN's structures, in the DFT code (40 atoms): 35 s on 16 vCPUs (AMD EPYC).", "LDA search for the perfect crystal's volume, in the DFT code (8 atoms): 5 s on 8 vCPUs (AMD EPYC).", "LDA single points on r²SCAN's structures, in the DFT code (40 atoms): 32 s on 16 vCPUs (AMD EPYC).", "TASK single points on r²SCAN's structures, in the DFT code (40 atoms): 90 s on 16 vCPUs (AMD EPYC)."]}